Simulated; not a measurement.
{"formula": "SrMg2N2", "space_group": "P-3m1", "property": "point defect", "of": {"defect": "Mg on Sr's site"}, "method": {"name": "r²SCAN supercell at one k-point, searched from several starting structures in PBEsol, relaxed in VASP, given its energies by single points in our DFT code, corrected for its size, and set against HSE06's band edges", "program": "VASP 6.6.1 for the supercells' structures, with our DFT code for their energies, our DFT code for the band edges and the permittivity, and pydefect 0.10.1 for the correction", "known_error": "This sort of defect wasn't checked systematically, but donors' levels deeper than 0.1 eV were 0.4 eV from measured ones on average, and anion vacancies' 0.6 eV; formation energies were 0.5 eV off for Schottky and Frenkel pairs, nearly all in halides, and a like calculation of neutral oxygen vacancies was 0.8 eV off. All those tests but the oxygen vacancies' had VASP's energies for the supercells, and not our DFT code's. The cells weren't relaxed again in our DFT code, which would usually change the energies only slightly."}, "notes": ["Charges from +2 to −2 were calculated, in a supercell of 60 atoms whose images lie 9.6 Å apart. There, at one mean-value k-point, away from Γ, VASP relaxed 16 defect structures with PBEsol, and then, with r²SCAN, the best at each charge that the defect held. A relaxation stops, often at its first step in the second functional, once it is predicted to gain under 4 meV more in the first or 8 meV in the second, and that gain is counted. One that runs out of steps may have up to 50 meV left. The size correction (after Kumagai and Oba) uses a static permittivity of 14.4 to 19.1 by axis.", "Aligned by the mean electrostatic potential, HSE06's valence-band top lies 0.55 eV below r²SCAN's, and its conduction-band bottom 0.06 eV below r²SCAN's, whose gap is 2.41 eV with the supercell's settings. Unless it is said below, a deep level stays put while those edges move, so its depth changes by that edge's shift.", "N₂ is taken as no richer than at 1000 K and 1 bar, and all else is at 0 K.", "The remaining notes are on the crystal's structure and ground state.", "The gap in r²SCAN is typically 20 to 30% too narrow, by our tests."], "caution": "Some of these results are doubtful; see the notes after them.", "structure": {"cell": {"a": 3.612, "c": 6.346}, "sites": [["Sr", "1a", 0, 0, 0], ["Mg", "2d", "1/3", "2/3", 0.3694], ["N", "2d", "1/3", "2/3", 0.7195]], "relaxed_in": "r²SCAN", "starting_structure": "a calculated one from the Materials Project"}, "values": {"host_band_gap_eV": 2.91, "stable_charges": null, "transition_levels": null, "formation_energy_with_fermi_level_at_valence_band_top_eV": {"+2": null, "0": 1.33, "-1": 4.71}, "formation_energy_with_fermi_level_in_mid_gap_eV": 1.33, "growth_for_these_energies": {"favours_the_defect": "most", "chemical_potentials_from_elements_at_0_K_eV": {"Mg": -0.48, "Sr": -0.24}, "in_equilibrium_with": ["solid Mg₃N₂ from the Materials Project"]}, "opposite_growth": {"chemical_potentials_from_elements_at_0_K_eV": {"Mg": -0.9, "Sr": -0.51}, "in_equilibrium_with": ["N₂ gas at 1000 K and 1 bar", "solid Sr₂N from the Materials Project"], "adds_to_formation_energy_eV": 0.14}}, "ground_state": {"method": "r²SCAN", "program": "our DFT code", "energy_above_hull_meV_per_atom": 0, "magnetic_order": "none"}, "notes_on_the_results": {"notes": ["The formation energies and levels are from single points in our DFT code with r²SCAN, at the same k-point, on the structures that VASP relaxed: the perfect cell's and the defect's at charges of +2, 0, −1 and −2. The elements' energies are our DFT code's too, as the chemical potentials are. The structures, the spins and the orbitals that decide which states count are VASP's. So are r²SCAN's own gap and band edges above.", "It isn't known whether the defect can turn positive. No negative state was found to be stable in the gap (though the crossing (0/−1) lies only 0.47 eV inside the conduction band).", "At a charge of 0, it has 3 N at 2.24 to 2.27 Å and 3 Mg at 2.73 Å, where Sr had 6 N at 2.74 Å and 6 Mg at 3.14 Å (of which 3 Mg are now 3.55 Å away and 3 N are now 3.25 Å away), and lies 0.7 Å off the site.", "With the Fermi level at the valence-band top, the formation energy is 8.42 eV at a charge of −2. By these runs that charge is never stable, and in a larger cell the defect may not keep it.", "An electron that might trap itself beside it wasn't sought. Places off the site weren't searched at a charge of 0, and so small an ion may lie lower at one. Only the nearest neighbours are listed, so longer bonds may be left out. HSE06 often makes so wide a gap too narrow, by a few tenths of an eV or, in the widest, by over 2 eV, so levels may lie further from one edge or both than is given, and one just inside the true gap may be missed. The edges' error also passes into the formation energies of charged states, and of those with a shallow or localised carrier.", "With two or more holes, this defect may have a lower structure than the search found, since the atoms around it can then bond or move in more ways than were tried. So the values that this is likeliest to change aren't given, and the others are for the structures that were found."]}, "run_times": {"this_property": ["Our DFT code, r²SCAN single point, 6 runs: from 7 s (5 atoms, 196 k-points) to 58 s (60 atoms, 1 k-point, spin-polarised, charged cell) on 4 vCPUs (Intel Xeon), summing to 3.0 min.", "Our DFT code, HSE06 single point with band energies (5 atoms, 196 k-points, bands at 3 k-points): 18 s on 16 vCPUs (AMD EPYC).", "Our DFT code, r²SCAN single point with band energies (5 atoms, 288 k-points, bands at 4 k-points): 7 s on 4 vCPUs (Intel Xeon).", "Our DFT code, r²SCAN DFPT Γ-point phonons, permittivity and Born charges with their ground state (5 atoms, 243 k-points, further k-points of its own for the field's response): 26 s on 4 vCPUs (AMD EPYC).", "pydefect, finite-size charge corrections, 21 runs: 2 to 4 s each on 4 vCPUs (AMD EPYC), summing to 55 s.", "Its runs, timed or not, include those on the perfect crystal, and any on an element, but not those behind its hull of competing phases."]}}